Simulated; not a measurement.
{"formula": "SrCrO4", "space_group": "I4_1/a", "property": "point defect", "of": {"defect": "Li on Sr's site"}, "method": {"name": "r²SCAN supercell at one k-point, searched from several starting structures in PBEsol, corrected for its size, and set against HSE06's band edges", "program": "VASP 6.6.1, with our DFT code for the band edges and the permittivity, and pydefect 0.10.1 for the correction", "known_error": "Twenty-four acceptors' levels were 0.26 eV from measured ones on average, and mostly too deep; formation energies were 0.5 eV off for Schottky and Frenkel pairs, nearly all in halides, and a like calculation of neutral oxygen vacancies was 0.8 eV off."}, "notes": ["Charges from +3 to −1 were calculated, in a supercell of 60 atoms whose images lie 10.3 Å apart. There, at one mean-value k-point, away from Γ, VASP relaxed 15 defect structures with PBEsol, and then, with r²SCAN, the best at each charge that the defect held. A relaxation stops, often at its first step in the second functional, once it is predicted to gain under 4 meV more in the first or 8 meV in the second, and that gain is counted. One that runs out of steps may have up to 50 meV left. The size correction (after Kumagai and Oba) uses a static permittivity of 8.1 to 12.0 by axis.", "O₂ is taken as no richer than at 1000 K and 1 bar, and all else is at 0 K.", "This Li has no valence electron left to give once the defect's charge is −1, so at +1 the further holes are on the host's atoms. Only the nearest neighbours are listed, so longer bonds may be left out. In such a compound of Cr, HSE06's gap may be too wide as well as too narrow, and the levels' depths err with it. The edges' error also passes into the formation energies of charged states, and of those with a shallow or localised carrier.", "The remaining notes are on the crystal's structure and ground state.", "In a chromate or an alkali metal's vanadate, the gap in r²SCAN can be too wide, as four were by 15 to 23% in our tests."], "structure": {"origin_choice": 2, "cell": {"a": 5.189, "c": 12.325}, "sites": [["Sr", "4a", 0, 0.25, 0.125], ["Cr", "4b", 0, 0.25, 0.625], ["O", "16f", 0.1067, 0.0101, 0.6995]], "relaxed_in": "r²SCAN", "starting_structure": "a calculated one from the Open Quantum Materials Database"}, "values": {"host_band_gap_eV": 3.85, "stable_charges": [1, -1], "transition_levels": [{"charges": "+1/-1", "above_valence_band_eV": 1.06, "below_conduction_band_eV": 2.79}], "formation_energy_with_fermi_level_at_valence_band_top_eV": {"+1": 1.76, "-1": 3.88}, "formation_energy_with_fermi_level_in_mid_gap_eV": 1.95, "growth_for_these_energies": {"favours_the_defect": "most", "chemical_potentials_from_elements_at_0_K_eV": {"Li": -3.08, "Sr": -6.4}, "in_equilibrium_with": ["O₂ gas at 1000 K and 1 bar", "solid Cr₂O₃ from the Materials Project", "solid Li₂CrO₄ from the Materials Project"]}}, "ground_state": {"method": "r²SCAN", "program": "our DFT code", "energy_above_hull_meV_per_atom": 14, "magnetic_order": "none"}, "notes_on_the_results": {"notes": ["Aligned by the mean electrostatic potential, HSE06's valence-band top lies 0.68 eV below r²SCAN's, and its conduction-band bottom 0.47 eV above r²SCAN's, whose gap is 2.70 eV with the supercell's settings. Unless it is said below, a deep level stays put while those edges move, so its depth changes by that edge's shift.", "The level (+1/−1) takes more than one electron at once (negative U), and there the charge 0 lies 0.10 eV higher with its hole self-trapped (and its self-interaction taken out).", "At a charge of −1, it has 3 O at 2.01 to 2.12 Å, where Sr had 8 O at 2.61 Å (of which 5 O are now 2.85 to 3.45 Å away), and lies 0.8 Å off the site. At a charge of +1, it has 4 O at 2.05 to 2.80 Å, where Sr had 8 O at 2.61 Å (of which 4 O are now 2.91 to 3.31 Å away), and lies 0.8 Å off the site, and one O atom has moved 1.1 Å off its site, and two O have formed a bond of 1.45 Å.", "The following capture's numbers are only for information, and aren't settled, since one of its two states is never stable. At a charge of 0 the defect can capture an electron from the conduction-band bottom, which frees 2.89 eV. The atoms then move, by 2.7 amu^½ Å in mass-weighted distance, and give 0.70 eV to phonons, so the emission peaks at 2.19 eV. Of that relaxation, 0.32 eV is the correction for the cell's size, mostly for the ions' polarisation beyond it. The motion and its forces are only those within the cell. By the forces that set off that motion, the phonons' mean energy is 69 meV, and so the Huang–Rhys factor is 10. That makes the band 0.52 eV wide at half its height in the cold, and 0.55 eV at 300 K. The two states' parabolas cross 1.7 eV up, which is the classical barrier to capture without light. Any error in HSE06's gap passes into these energies. This capture is at the level (0/−1), 0.96 eV above the valence-band top and 2.89 eV below the conduction-band bottom. That isn't among the levels above, since the state at a charge of 0 misses being stable by 0.10 eV where it comes nearest. In that state the hole traps itself. 39% of its orbital is on one O, with 34% on another O nearby. The first O's bond to Cr, of 1.63 Å, lengthens by 0.03 Å, and its bond to Sr, of 2.57 Å, lengthens by 0.09 Å.", "With the Fermi level at the valence-band top, the formation energy is 2.92 eV at a charge of 0. By these runs that charge is never stable.", "The remaining notes are on the crystal's structure and ground state.", "The crystal lies 14 meV per atom above another structure of this formula, a measured one (COD 9014695) in space group P2_1/c."]}, "run_times": {"this_property": ["Our DFT code, r²SCAN single point (12 atoms, 75 k-points): 6 s on 4 vCPUs (Intel Xeon 6975P-C).", "Our DFT code, HSE06 single point with band energies (12 atoms, 75 k-points, bands at 2 k-points): 30 s on 16 vCPUs (Intel Xeon).", "Our DFT code, r²SCAN single point with band energies (12 atoms, 128 k-points, bands at 4 k-points): 11 s on 4 vCPUs (Intel Xeon).", "Our DFT code, r²SCAN DFPT Γ-point phonons, permittivity and Born charges with their ground state (12 atoms, 128 k-points, further k-points of its own for the field's response): 23 s on 16 vCPUs (AMD EPYC).", "pydefect, finite-size charge corrections, 23 runs: 2 to 3 s each on 4 vCPUs, summing to 61 s.", "Its runs, timed or not, include those on the perfect crystal, and any on an element, but not those behind its hull of competing phases."]}}